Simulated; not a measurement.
{"formula": "ScTi2Zn3", "space_group": "P4/mmm", "property": "Bader charges", "method": {"name": "r²SCAN, with Bader's analysis of the density", "program": "our DFT code", "known_error": "In our tests on over 100 crystals, our DFT code's and VASP's mean charges of an element differed by 0.01 e in the median, and by about 0.3 e at most, in perchlorates, where our DFT code's match a calculation with all the electrons."}, "notes": ["Sites are numbered by element in the order of the structure's list, and are given only where an element's atoms differ by 0.05 e or more.", "A Bader charge is not an oxidation state: in a salt it's usually smaller, and in an alloy it also counts how the atoms share the space.", "Our own script averages the atoms' charges, and gives any maximum of the density on a bond between two like atoms of a non-metal or metalloid to those atoms.", "Electrons between the atoms, as in an electride, count as an atom's unless the density has a maximum there.", "The remaining notes are on the crystal's structure and ground state.", "r²SCAN can give a metal moments that are too large, or that the real one lacks, and can choose the wrong order."], "caution": "The crystal's structure or ground state is in some doubt; see the notes after the results.", "structure": {"cell": {"a": 3.223, "c": 9.448}, "sites": [["Sc", "1a", 0, 0, 0], ["Ti", "2g", 0, 0, 0.3422], ["Zn", "1d", 0.5, 0.5, 0.5], ["Zn", "2h", 0.5, 0.5, 0.1827]], "relaxed_in": "r²SCAN", "starting_structure": "a calculated one from the Alexandria database"}, "values": {"mean_charges_e": {"Sc": 1.42, "Ti": 1.09, "Zn": -1.2}, "charges_of_unlike_sites_e": {"Zn1": -1.07, "Zn2": -1.26}, "mean_basin_volumes_Å3": {"Sc": 12.0, "Ti": 12.4, "Zn": 20.5}}, "ground_state": {"method": "r²SCAN", "program": "our DFT code", "energy_above_hull_meV_per_atom": 30, "magnetic_order": "antiferromagnetic"}, "notes_on_the_results": {"notes": ["The remaining notes are on the crystal's structure and ground state.", "In its magnetic order, a distortion strains the crystal by up to 0.8%, which is averaged out in the structure that is given."]}, "run_times": {"this_property": ["Our DFT code, r²SCAN single point with Bader charges (12 atoms, 468 k-points, spin-polarised): 31 s on 16 vCPUs (AMD EPYC)."]}}